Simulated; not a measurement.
{"formula": "AgAl5Se8", "space_group": "P-42m", "property": "band gap under pressure", "method": {"name": "r²SCAN+rVV10, from cells of slightly less and more volume with the shape and atoms relaxed, at 0 K", "program": "dft", "known_error": "In our tests of r²SCAN on nine mostly stiff crystals without moments, the gap's dE/d ln V was on average 1.0 eV from the measured one and its dE/dP 7 meV per GPa, though a soft crystal's error per GPa can be many times that."}, "notes": ["The remaining notes are on the crystal's structure and ground state.", "r²SCAN+rVV10 puts Cu's and Ag's filled d levels too high, so such a compound's gap is typically 0.6 to 1.1 eV too narrow, and can close."], "structure": {"cell": {"a": 5.447, "c": 11.552}, "sites": [["Ag", "1a", 0, 0, 0], ["Al", "1b", 0.5, 0.5, 0.5], ["Al", "4m", 0, 0.5, 0.2562], ["Se", "4n", 0.2362, 0.2362, 0.3885], ["Se", "4n", 0.2689, 0.2689, 0.8611]], "relaxed_in": "r²SCAN+rVV10", "starting_structure": "a calculated one, made by putting other elements into a structure from the Materials Project or the Crystallography Open Database and relaxing it with the learned potential PET-OMat"}, "values": {"gap_slope_with_pressure_meV_per_GPa": 50.1, "gap_slope_with_log_volume_eV": -2.02, "least_direct_gap_slope_with_log_volume_eV": -2.15, "hydrostatic_bulk_modulus_GPa": 40.3}, "ground_state": {"method": "r²SCAN+rVV10", "program": "dft", "energy_above_hull_meV_per_atom": 14, "band_gap_eV": 1.79, "magnetic_order": "none"}, "notes_on_the_results": {"notes": ["With 2% less and more volume (steps of 0.02 in ln V), and the shape and atoms relaxed, the pressure changes by +0.85 and −0.77 GPa, which is a bulk modulus of 40.3 GPa. Each 1% of volume changes a by 0.22% and c by 0.56%.", "The r²SCAN+rVV10 gap changes by +40 meV when squeezed and by −41 meV when stretched, so dE/d ln V is −2.02 eV and dE/dP is 50.1 meV per GPa.", "The least direct gap changes by +43 meV when squeezed and by −43 meV when stretched, so its dE/d ln V is −2.15 eV and its dE/dP is 53.4 meV per GPa."]}, "run_times": {"this_property": ["r²SCAN+rVV10 relaxation in a fixed cell, 5 runs (14 atoms, 128 k-points): from 10 s (1 step) to 28 s (5 steps) on 16 vCPUs (AMD EPYC), summing to 96 s.", "r²SCAN+rVV10 single point with band energies, 3 runs (14 atoms, 32 k-points, bands at 15 k-points): 16 to 17 s each on 4 vCPUs (AMD EPYC), summing to 49 s.", "Together these used 29 vCPU-minutes."]}}